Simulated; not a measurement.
{"formula": "SrSc2O4", "space_group": "Pnma", "property": "point defect", "of": {"defect": "Sr on Sc's site", "site": ["Sc", "4c", 0.0697, 0.25, 0.39]}, "method": {"name": "DD-RSH-CAM supercell at one k-point, with the atoms held where r²SCAN left them after a search in PBEsol, and corrected for its size", "program": "VASP 6.6.1, with our DFT code for the band gap and the permittivities, and pydefect 0.10.1 for the correction"}, "notes": ["VASP then ran DD-RSH-CAM on four of the defect's structures and on the perfect cell, with the atoms held. Those are the states that were stable in r²SCAN or might become so, and the hybrid hasn't tested any other charge. The valence-band top is the perfect cell's highest level, moved by r²SCAN's step from its k-point to the true top, and the gap of 6.5 eV is DD-RSH-CAM's by our DFT code. DD-RSH-CAM's share of exact exchange falls from 100% at short range to 24% at long range, which is the inverse of the crystal's electronic permittivity, and is half way between at 0.3 Å.", "This Sr has no valence electron left to give once the defect's charge is −1, so at +1 the further holes are on the host's atoms. Only the nearest neighbours are listed, so longer bonds may be left out.", "The remaining notes are on the crystal's structure and ground state.", "The gap in r²SCAN is typically 20 to 30% too narrow, by our tests."], "caution": "Some of these results are doubtful; see the notes after them.", "structure": {"cell": {"a": 9.696, "b": 3.186, "c": 11.295}, "sites": [["Sr", "4c", 0.2447, 0.25, 0.1537], ["Sc", "4c", 0.0697, 0.25, 0.39], ["Sc", "4c", 0.0787, 0.25, 0.8939], ["O", "4c", 0.0745, 0.25, 0.5737], ["O", "4c", 0.2925, 0.25, 0.8403], ["O", "4c", 0.3835, 0.25, 0.5205], ["O", "4c", 0.4782, 0.25, 0.2834]], "relaxed_in": "r²SCAN", "starting_structure": "a calculated one from the Alexandria database"}, "values": {"host_band_gap_eV": 6.53, "stable_charges": [1, 0, -1], "further_charges_may_be_stable": true, "transition_levels": [{"charges": "+1/0", "above_valence_band_eV": 0.59, "below_conduction_band_eV": 5.94}, {"charges": "0/-1", "above_valence_band_eV": 1.68, "below_conduction_band_eV": 4.85}]}, "ground_state": {"method": "r²SCAN", "program": "our DFT code", "energy_above_hull_meV_per_atom": 0, "magnetic_order": "none"}, "notes_on_the_results": {"notes": ["Charges from +1 to −1 were calculated, in a supercell of 84 atoms whose images lie 9.6 Å apart. There, at one mean-value k-point, away from Γ, VASP relaxed ten defect structures with PBEsol, and then, with r²SCAN, the best at each charge that the defect held. A relaxation stops, often at its first step in the second functional, once it is predicted to gain under 4 meV more in the first or 8 meV in the second, and that gain is counted. One that runs out of steps may have up to 50 meV left. The size correction (after Kumagai and Oba) uses a static permittivity of 16 to 21 by axis. Of two sites it is on the one that is lowest at a charge of −1, by 0.33 eV in PBEsol. Its other charges were started only there, and on another site its levels may differ.", "As the Fermi level rises through the gap, the defect's charge goes from +1 to 0, then −1. (+1/0) lies 0.59 eV above the valence-band top and 5.94 eV below the conduction-band bottom. (0/−1) lies 1.68 eV above the valence-band top and 4.85 eV below the conduction-band bottom.", "Counting from the valence-band top, the study from r²SCAN's energies, in HSE06's gap of 5.2 eV, has (0/−1) at 1.02 eV. That puts (0/−1) 4.13 eV below HSE06's conduction-band bottom. That study's energy at a charge of 0 isn't plain r²SCAN's, whose self-interaction tends to spread a carrier. The trapped hole's energy is taken from its orbital, as calculated in the same structure without that carrier.", "At a charge of −1, it has 6 O at 2.33 to 2.46 Å, where Sc had 6 O at 2.08 to 2.16 Å. At a charge of 0, with one unpaired electron and 72% of the atoms' spin on one O, it has 6 O at 2.35 to 2.43 Å, where Sc had 6 O at 2.08 to 2.16 Å. At a charge of +1, it has 6 O at 2.26 to 2.53 Å, where Sc had 6 O at 2.08 to 2.16 Å, and lies 0.5 Å off the site, and 2 O atoms have moved 0.6 to 0.7 Å off their sites, and two O have formed a bond of 1.55 Å.", "At a charge of +1, DD-RSH-CAM leaves a force of 1.2 eV/Å, net of any in the perfect cell, on an atom, so that state might gain up to some tenths of an eV by relaxing. With self-interaction taken out, the study in r²SCAN traps a hole 1.02 eV from the valence-band top, at a charge of 0. Methods can differ by half an eV or more on such a carrier, even on one structure.", "No starting structure put a second hole into the first one's distortion, so a state with two may lie lower than any here, which would deepen its level or add one.", "In the study in r²SCAN, the last hole at a charge of +1 is bound hardly more deeply, if at all, than one that traps itself in the perfect crystal, which gains 0.41 eV with its self-interaction avoided. So it may belong or pass to the host, and that charge may not be stable. In our tests on nine oxides of Zn, Cd or main-group metals, DD-RSH-CAM's gap was always wider than the measured one, by 0.7 eV on average. So this gap may be too wide, and levels may lie nearer one edge or both than is given.", "The remaining notes are on the crystal's structure and ground state.", "Only estimates put some other structures of this formula higher, so one may still be lower. They rest partly on a stored DFT result in ABINIT's r²SCAN, shifted by a fit to the scale of our DFT code's r²SCAN, and partly on a structure that a learned potential relaxed, and DFT didn't."], "on_the_method": {"known_error": "This sort of defect wasn't checked systematically, but donors' levels deeper than 0.1 eV were 0.4 eV from measured ones on average, and anion vacancies' 0.2 eV."}}, "run_times": {"this_property": ["Our DFT code, r²SCAN DFPT permittivity and Born charges with their ground state (28 atoms, 24 k-points, further k-points of its own for the field's response): 25 s on 16 vCPUs (AMD EPYC).", "Our DFT code, RPA@r²SCAN dielectric matrix at one q-point with its ground state (28 atoms, 3 k-points, 1,456 empty bands, 150 eV screening cutoff): 47 s on 16 vCPUs (AMD EPYC).", "Our DFT code, DD-RSH-CAM single point (28 atoms, 24 k-points): 2.1 min on 16 vCPUs (AMD EPYC).", "Our DFT code, DD-RSH-CAM's screened stand-in single point with band energies (28 atoms, 24 k-points, bands at 1 k-point): 2.5 min on 16 vCPUs (AMD EPYC).", "Our DFT code, r²SCAN single point (28 atoms, 24 k-points): 12 s on 4 vCPUs (AMD EPYC).", "Our DFT code, HSE06 single point with band energies (28 atoms, 24 k-points, bands at 1 k-point): 1.9 min on 16 vCPUs (AMD EPYC).", "Our DFT code, r²SCAN single point with band energies (28 atoms, 81 k-points, bands at 4 k-points): 7 s on 16 vCPUs (AMD EPYC).", "Our DFT code, r²SCAN DFPT Γ-point phonons, permittivity and Born charges with their ground state (28 atoms, 24 k-points, further k-points of its own for the field's response): 60 s on 16 vCPUs (AMD EPYC).", "pydefect, finite-size charge corrections, 20 runs: 2 to 5 s each on 4 vCPUs (AMD EPYC), summing to 62 s.", "Its runs, timed or not, include those on the perfect crystal, and the semilocal search for the defect's structures."]}}